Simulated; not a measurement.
{"formula": "CuNi3O4", "space_group": "Cmmm", "property": "electric field gradients and quadrupole couplings", "method": {"name": "r²SCAN+U (U = 3 eV on Cu and 2.4 eV on Ni)", "program": "our DFT code", "known_error": "In our tests on 74 crystals, none a known magnet or with a U, 83 quadrupole couplings lay typically 10% from the measured ones, but small ones can be far off, and in four salts with nearly degenerate d orbitals Fe's Mössbauer splittings were mostly 1.6 to 3 times too large."}, "notes": ["The gradients are for atoms at rest. Vzz is the tensor's principal value of largest size. A coupling is the size of eQVzz/h, for the isotope's tabulated quadrupole moment Q (Stone, IAEA, INDC(NDS)-0833, 2021). A site's number counts its element's sites in the structure's order.", "The gradients are those of the magnetic state, whose order, uneven filling of the orbitals or slight distortion can give a site a gradient or an asymmetry that the structure's symmetry forbids. Where it makes a site's atoms differ, the largest is given. An NQR line leaves out the hyperfine field of that order, which would split it.", "The remaining notes are on the crystal's structure and ground state.", "In our tests on ten oxides and oxychlorides of divalent Cu, the gap in r²SCAN with a U missed measured ones by 0.4 eV on average, and was from 1.0 too narrow to 0.4 too wide.", "r²SCAN+U can choose the wrong magnetic order, or give one to a crystal that really has none.", "Where Cu is beyond divalent, the gap and the moments can be false: r²SCAN with a U gave both to LaCuO₃, whose films are paramagnetic metals (Wang et al., arXiv:2504.07369, 2025)."], "caution": "Some of these results are doubtful; see the notes after them.", "values": {"sites": {"Cu": {"Vzz_1e21_V_per_m2": -17.1, "asymmetry": 0.07, "Vzz_axis": "along b", "isotope": "63Cu", "quadrupole_coupling_size_MHz": 90.9, "highest_NQR_line_MHz": 45.5}, "Ni1": {"Vzz_1e21_V_per_m2": -6.6, "asymmetry": 0.02, "isotope": "61Ni", "quadrupole_coupling_size_MHz": 25.8, "highest_NQR_line_MHz": 12.9}, "Ni2": {"Vzz_1e21_V_per_m2": 5.32, "asymmetry": 0.02, "isotope": "61Ni", "quadrupole_coupling_size_MHz": 20.8, "highest_NQR_line_MHz": 10.4}, "O1": {"Vzz_1e21_V_per_m2": -2.05, "asymmetry": 0.15, "isotope": "17O", "quadrupole_coupling_size_MHz": 1.27, "highest_NQR_line_MHz": 0.379}, "O2": {"Vzz_1e21_V_per_m2": -1.71, "asymmetry": 0.33, "isotope": "17O", "quadrupole_coupling_size_MHz": 1.06, "highest_NQR_line_MHz": 0.31}}}, "structure": {"cell": {"a": 5.833, "b": 8.761, "c": 2.904}, "sites": [["Cu", "2a", 0, 0, 0], ["Ni", "2b", 0.5, 0, 0], ["Ni", "4f", 0.25, 0.25, 0.5], ["O", "4h", 0.2368, 0, 0.5], ["O", "4i", 0, 0.2706, 0]], "relaxed_in": "r²SCAN+U (U = 3 eV on Cu and 2.4 eV on Ni)", "starting_structure": "a calculated one from the Materials Project"}, "ground_state": {"method": "r²SCAN+U", "program": "our DFT code", "energy_above_hull_meV_per_atom": 35, "magnetic_order": "antiferromagnetic", "kind_of_order_is_decided_in_this_method": false}, "notes_on_the_results": {"notes": ["By Löwdin's projections, Cu's d orbitals hold 9.33 electrons, and dxy + dx²−y² − (dxz + dyz)/2 − dz² is −0.61, with z along the axis of Vzz. These counts move charge from anions to cations, so they compare only between sites with like neighbours, and to about 0.03 electron. A positive imbalance makes Vzz more positive, but uneven p orbitals, which aren't counted, often outweigh it.", "The gradient at Ni1 and Ni2 is less sure than the known error says. In our repeats of gradients over 0.3 × 10²¹ V/m² that passed our other checks, our DFT code's and VASP's sizes differed by over a quarter at 17 of 48 sites of Ni and 12 of 44 of Ir, against 4% of all others.", "The remaining notes are on the crystal's structure and ground state.", "Another structure of this formula, one from the Materials Project in space group C2/m, lies 18 meV per atom below the crystal.", "The magnetic order is undecided, since the lowest states are too close to rank with confidence.", "The electrons with a U may settle in several states, and this is the lowest that a search found in this cell."]}, "run_times": {"this_property": ["Our DFT code, r²SCAN+U single point with electric field gradients (16 atoms, 300 k-points, spin-polarised): 20 s on 16 vCPUs (AMD EPYC).", "Our DFT code, r²SCAN+U single point (16 atoms, 300 k-points, spin-polarised): 41 s on 16 vCPUs (AMD EPYC).", "Together these used 16 vCPU-minutes."]}}